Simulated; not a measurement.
{"step": "CH2C* → CH2* + C*", "face": "TiN(100)", "about": "Part of a network of reactions for the thermal atomic layer deposition of TiN on itself. The slab was cut from the crystal at rev-vdW-DF2's lattice (a = 4.230 Å), and is 6.4 Å thick, with its lowest 50% of atoms held and N and Ti outermost. In rev-vdW-DF2 it had the lowest surface energy of 6 endings with the film's own formula, of 6 low-index faces that aren't polar, each in its smallest cell. In rev-vdW-DF2's tests of this slab with Cl, CO and an adatom, a finer k-mesh than the energies' moved an energy of adsorption by up to 0.03 eV (1.4%), a wider cell (where the site was the same) by 0.010 eV (0.5%), and more held layers by 0.12 eV (6.2%), where the percentages are of those energies' mean size. Its low work function can bring the program's warning of density in the vacuum, but 7.5 Å more vacuum moved the energies of NH₃, NH₂ and Br by under 0.001 eV (0.1% of their binding). Vibrations are taken on a rigid slab, so by the reduced mass the stretch of a bond to one of its N, other than H's, can be a quarter or more too low.", "method": "Plane-wave PAW DFT in our DFT code. rev-vdW-DF2 made the structures and vibrations, from starts that learned potentials proposed, and r²SCAN+rVV10, optB88-vdW and RPBE are single points on those structures. optB88-vdW is close kin to rev-vdW-DF2, so their agreement shows little, and RPBE has no dispersion, so it binds large fragments too weakly. A star marks what is adsorbed. Each fragment is alone in its cell on a clean face, where a film that grows is crowded and rough. Energies are electronic, with no zero-point energy unless they say so. The slab is Ti48N48, with its lowest 48 atoms held, in a cell of 1.07 nm² by 22.5 Å, with a dipole correction. Its k-mesh is 2×2 shifted for structures and 3×3 for energies, which are extrapolated from a Gaussian smearing of 0.2 eV. Each energy had a search for lower electronic states. rev-vdW-DF2's also tested for a magnet, and the other methods have spin only where it found one. Wavenumbers are with the slab held still, so by the reduced mass the stretch of a bond to one of its atoms is too low, by up to about half where that atom is much the lighter. Reactants and products are each at their lowest found, and apart, from runs that aren't among those timed here. Atoms count as bonded within 1.22 times the sum of their covalent radii plus 0.1 Å, and hollows of different stacking aren't told apart.", "search": "The learned potential PET-MAD began 18 scans and 40 guesses with the bonds half made, and refined the lowest, which it also tried at 24 other places. Another learned potential climbed from 32 copies of the lowest tops. DFT tried 2 of the lowest paths, and a lower one may exist. Moves between sites and conformers are taken to be faster than the step. One calculator jumped between all these structures, which is the likely cause of any warning on its trajectory's energy.", "known_errors": ["Against 15 barriers of small molecules on Ru, Rh, Ir and NiAl, derived from measurements (three are those of functionals that match molecular beams, one of them RPBE), the mean absolute error was 0.41 eV (46% of the mean size) in rev-vdW-DF2, 0.50 (55%) in r²SCAN+rVV10, 0.35 (39%) in optB88-vdW and 0.16 (18%) in RPBE. On average rev-vdW-DF2 put the 7 from the gas 0.56 eV (77%) too low, the 5 splittings on the surface 0.29 eV (31%) too low and the 3 recombinations 0.28 eV (22%) too high. In rev-vdW-DF2, 29 differences between them of over 0.2 eV (0.87 on average) were 58% off, and 86% had the right sign. So rev-vdW-DF2 missed our pass mark (0.2 eV and 25%, with differences under 50% off and 85% right in sign). RPBE met it. Trends between faces are barely tested. No measured case had a halogen, a precursor or a large ligand, or was on Mo or a silicide.", "A random 162 steps were searched again on PET-MAD alone, about three times as hard and from another seed. In rev-vdW-DF2 its top was over 0.1 eV lower (about 14% of a typical barrier) in 24, and that much higher in 11. Only 10 of the lower ones were converged saddles that lead to the products, and those were at most 0.5 eV lower.", "As a test of the program alone, VASP made r²SCAN+rVV10 single points on the same structures for 1099 steps of smaller fragments without spin. Its barriers differed from our DFT code's by a mean 0.004 eV (0.6% of their mean size), and by at most 0.03."], "outcome": "On the lowest proposed path DFT couldn't converge this step's saddle, so the barrier is only an estimate, which may be too high or too low. The top is no stationary point: DFT relaxed it with its reacting coordinates held where PET-MAD's path was highest, and with springs on any other bond within the adsorbate that was about to part. ", "reaction_energy_eV": {"rev-vdW-DF2": 1.85, "r²SCAN+rVV10": 1.82, "optB88-vdW": 1.85, "RPBE": 2.02, "range": "0.20 eV, 11% of their mean size (0.03 eV without RPBE)", "signs": "agree"}, "in_rev-vdW-DF2": {"apart": {"CH2C*": "C to 1 N and 2 Ti; C to 1 Ti", "CH2*": "C to 1 N and 1 Ti", "C*": "C to 1 N and 4 Ti"}, "at_the_top": {"bonds_to_the_slab_Å": {"C1–N(s)": [1.43], "C1–Ti(s)": [2.08, 2.15, 2.17, 2.2, 2.27], "C2–N(s)": [1.48], "C2–Ti(s)": [2.35]}, "own_bonds_Å": {"C1–C2": 1.88, "C2–H3": 1.1, "C2–H4": 1.1}, "bader_charge_e": -0.83, "bader_charges_e": {"C1": -0.85, "C2": 0.02, "H3": -0.01, "H4": 0.02}, "work_function_eV": {"clean": 3.17, "with_it": 3.34}, "d_band_centre_of_the_bonded_atoms_when_clean_eV": 0.81, "largest_move_of_a_slab_atom_Å": 1.47, "wavenumbers_cm-1": "234i 198 353 512 559 665 854 927 1043 1381 2876 2957", "structure_Å": "C1 0.00 0.00 0.03; C2 0.72 0.01 1.76; H3 0.69 -0.96 2.29; H4 1.24 0.78 2.36; Ti(s) 0.01 0.00 -2.06; Ti(s) -0.45 2.12 -0.08; Ti(s) 2.17 0.35 -0.07; Ti(s) -2.11 -0.46 -0.05; Ti(s) 0.47 -2.21 -0.16; N(s) -0.59 0.45 1.25"}}, "notes": ["In rev-vdW-DF2, r²SCAN+rVV10, optB88-vdW, RPBE the top lies below the reactants or the products, so the barrier is only the rise to the higher of those."], "notes_on_the_results": {"doubts": ["The top moves an atom of the slab by 1.47 Å, so it doesn't simply lie on the face as that was cut."]}, "run_times": ["a search for a fragment's poses with the learned potential PET-MAD (100 atoms): 162 s on 16 vCPUs (Intel Xeon).", "a search for a step's saddles with the learned potential PET-MAD (100 atoms): 1,322 s on 16 vCPUs (Intel Xeon).", "rev-vdW-DF2 search for a saddle and its ends in our DFT code, with the learned potential PET-MAD choosing the steps, 2 runs (100 atoms): 733 to 781 s each on 16 vCPUs (Intel Xeon).", "rev-vdW-DF2 relaxation of a slab in our DFT code (96 atoms): 72 s on 16 vCPUs (Intel Xeon).", "rev-vdW-DF2 single point on a slab in our DFT code, with a search for lower electronic states, 3 runs (96 to 100 atoms): 50 to 317 s each on 16 vCPUs (AMD EPYC, Intel Xeon).", "r²SCAN+rVV10 single point on a slab in our DFT code, with a search for lower electronic states, 2 runs (96 to 100 atoms): 131 to 142 s each on 16 vCPUs (AMD EPYC).", "optB88-vdW single point on a slab in our DFT code, with a search for lower electronic states, 2 runs (96 to 100 atoms): 48 to 105 s each on 16 vCPUs (AMD EPYC, Intel Xeon).", "RPBE single point on a slab in our DFT code, with a search for lower electronic states, 2 runs (96 to 100 atoms): 47 to 84 s each on 16 vCPUs (Intel Xeon).", "searches for saddles and their ends with a learned potential, and not DFT (100 atoms): 17 s on one shared H100.", "rev-vdW-DF2 force constants of an adsorbate by finite differences in our DFT code (100 atoms): 445 s on 16 vCPUs (Intel Xeon)."]}